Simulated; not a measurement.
{"formula": "Ru3Sn7", "space_group": "Im-3m", "property": "surface energy and work function", "of": {"face": "(1 1 0)", "termination": "half a plane of Sn, with Ru at 1.03 Å beneath it as cut"}, "method": {"name": "r²SCAN on a slab", "program": "dft", "known_error": "In our r²SCAN tests, work functions were 0.2 eV too low on average and up to 0.7 (37 faces of 16 crystals), and five elements' mean surface energies within 21% of measurement; compounds' are untested."}, "notes": ["The surface stress is rough: in our test on one face of a metal, it went from 0.8 to 1.9 N/m with the mesh and the thickness.", "The cut leaves half of one plane on each side, and a face that ends in a whole plane can have very different values.", "The slab is bare and stoichiometric. A learned potential (PET-OMat) chose its cut and starting positions, from which r²SCAN relaxed it. A reconstruction may have been missed, and no other thickness was tried.", "The values leave out spin–orbit coupling."], "values": {"surface_energy_J_per_m2": 1.14, "work_function_eV": 4.32, "tensile_surface_stress_averaged_over_directions_N_per_m": 0.3, "outer_atoms_move_out_from_slab_middle_A": {"Sn": -0.19}}, "structure": {"cell": {"a": 9.397}, "sites": [["Ru", "12e", 0.345, 0, 0], ["Sn", "12d", 0.25, 0, 0.5], ["Sn", "16f", 0.1606, 0.1606, 0.1606]], "relaxed_in": "r²SCAN", "starting_structure": "a measured one from the Crystallography Open Database", "slab": {"atoms": 80, "thickness_A": 13.3, "surface_cell": {"a": 9.4, "b": 13.29, "gamma": 90.0}}}, "ground_state": {"method": "r²SCAN", "program": "dft", "energy_above_hull_meV_per_atom": 0, "magnetic_order": "none"}, "notes_on_the_results": {"notes": ["The cut breaks 12.8 Ru–Sn (2.76 Å), 9.6 Sn–Sn (2.91 to 3.32 Å) and 3.2 Ru–Ru (2.91 Å) bonds per nm², for the two new faces together.", "Another cut of this face gives 1.19 J/m², as the mean of its two sides."]}, "run_times": {"this_property": ["The learned potential PET-OMat, first guess at the structure, which DFT may not use (20 atoms): 13 s on 4 vCPUs (AMD EPYC).", "The learned potential PET-OMat, screening and relaxations of candidate slabs, 3 runs (at most 112 atoms): from 46 s (1 face) to 2.9 min (7 faces) on 16 vCPUs, summing to 4.5 min.", "r²SCAN relaxation in a fixed cell, 5 runs (cell with vacuum): from 43 s (40 atoms, 25 k-points, 6 steps) to 2.1 min (80 atoms, 12 k-points, 5 steps) on 16 vCPUs (AMD EPYC), summing to 6.7 min.", "r²SCAN single point, 9 runs: from 28 s (20 atoms, 490 k-points) to 3.3 min (20 atoms, 600 k-points) on 16 vCPUs (AMD EPYC), summing to 13 min.", "Together these used 6.5 vCPU-hours.", "These runs were for 5 cuts of its faces together."]}}